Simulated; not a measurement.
{"material": "amorphous SiO₂/largely crystalline HfO₂ with an oxide layer of 50% Ra and 50% Zr", "family": "dipole layers between amorphous silica and largely crystalline hafnia", "design": {"dopant": "Zr", "codopant": "Ra", "share": 50}, "added_cations_1e14_per_cm2": {"Ra": 3.63, "Zr": 3.63}, "method": "Learned potentials made this structure. NEP89 quenched the two films, and PET-MAD relaxed them, and then, with every mass set to 25 u, melted the middle of the stack at 5000 K, held it at 3200 K for 4.5 ps, cooled it to 1400 K in 9 ps and then to 100 K, and relaxed it. r²SCAN at 500 eV (PAW, Γ point, dipole correction) then relaxed it for up to 12 steps, towards 0.12 eV/Å. Atoms tagged 0 stayed where the potentials put them, and those tagged 2 moved as one body. The undoped stacks' and crystalline oxides' values were calculated beforehand in the DFT code, with the same PAW files. A threshold shift is the vacuum step of a blank, which is the same stack with a layer of HfO₂, less this stack's.", "check_against_measurements": "This method missed its check: for six elements, differences between mean shifts were 0.32 V off, where 0.25 was allowed and predicting no change gives 0.44. That supports a large change's direction, and not its size. The other quantities are unchecked. No measured shift was compared for Ra. No measured shift was compared for Zr.", "limits": "There is no silicon channel, gate metal or fixed charge, and the layer was put at the interface by hand. The potentials have no explicit long-range electrostatics. PET-MAD's energies favour large dipoles more than r²SCAN's do, so it probably exaggerates differences between layers. The slab's free faces can set its gap. The melt's height is fixed by an assumed volume for each oxide, which the added thickness mostly repeats.", "note": "This is one small glass. Its step scatters from glass to glass by 0.6 to 1.2 V, depending on the layer, so only the mean of many is a prediction. A state's shares are as the DFT code divides it among the atoms, and another division would give other shares.", "zero_of_the_shifts": "The blank only adds HfO₂ to HfO₂, which should shift nothing, yet its vacuum step lies 0.26 ± 0.05 V from that of the stack with no layer, for an unknown cause. So the zero of these shifts is unsure by about that much, and those from the blank were mostly more negative than the measured ones.", "threshold_shift_of_all_cells_V": {"mean": -0.737, "standard_error": 0.071, "cells": 128, "mean_from_the_stack_with_no_layer": -0.472}, "r2SCAN": {"vacuum_step_hafnia_less_silica_eV": 0.597, "slab_gap_eV": 3.322, "highest_filled_state_shares": {"O": 0.95, "Si": 0.0, "Hf": 0.04, "Ra": 0.0, "Zr": 0.01}, "lowest_empty_state_shares": {"O": 0.71, "Si": 0.26, "Hf": 0.0, "Ra": 0.0, "Zr": 0.02}, "threshold_shift_V": -2.292, "largest_force_left_eV_per_angstrom": 0.08, "dopants": {"Ra": {"effective_coordination_number": 6.41, "oxygen_bond_angstrom": 2.824, "share_of_its_oxygens_on_Si": 0.22, "share_of_its_oxygens_on_Hf": 0.65}, "Zr": {"effective_coordination_number": 4.12, "oxygen_bond_angstrom": 2.015, "share_of_its_oxygens_on_Si": 0.47, "share_of_its_oxygens_on_Hf": 0.27}}, "Si_O_Si_bridges": 44, "oxygens_on_one_Si": 8, "O_O_bonds": 0}, "structure_from_the_learned_potentials": {"cell_angstrom": [10.5, 10.5, 30.0], "elements": "O O O O O Si Si O O O O O O O Si O O Si O O O Si Si Si Si O O Si O O O Si O Si O O O O O O O Si O O O Si O Si O O Si Si O O Si O Si O O Si Si O O O Si O Si O O Si O Si O O O O Hf Hf O Hf Hf O O O O O O O O Hf O O Hf Hf O Hf O Hf Hf O O O Hf O Hf Hf O Hf O Hf O O O O Hf O Hf Hf O Hf O Hf O Hf O O O O O O O O O O O O O O O Hf Hf Hf O O Ra O O O Ra O O O Zr O Ra O O Ra Zr O O O Zr Zr", "tags": "00010000110000011110000101110100111110010010011010111110110100111001111021121221221111122221212221111121122211212212122211121112221211222121211211111111111111111111", "positions_angstrom": [[8.595, 2.858, 5.349], [7.49, 2.323, 7.66], [4.572, 2.184, 7.944], [5.13, 4.264, 13.734], [8.938, 7.068, 8.601], [7.246, 3.088, 6.25], [4.482, 1.883, 6.355], [7.182, 4.684, 6.533], [7.99, 1.219, 11.93], [4.535, 0.042, 9.714], [0.291, 10.341, 8.014], [3.583, 8.041, 5.897], [9.866, 8.601, 6.308], [5.073, 6.066, 6.462], [10.054, 2.414, 5.952], [8.811, 5.87, 10.675], [0.376, 4.858, 11.651], [4.901, 1.626, 9.454], [3.988, 2.423, 10.542], [5.875, 2.416, 5.671], [7.478, 7.368, 6.499], [3.532, 6.531, 6.502], [8.811, 2.454, 8.582], [4.238, 5.576, 13.342], [6.568, 6.095, 7.036], [8.495, 3.341, 9.926], [2.094, 0.72, 10.02], [2.753, 1.627, 11.219], [2.935, 6.519, 8.022], [2.828, 4.865, 10.388], [10.207, 0.818, 5.614], [3.209, 9.513, 6.485], [1.743, 2.771, 11.746], [0.872, 8.877, 11.193], [3.866, 1.301, 16.424], [2.314, 8.747, 10.418], [8.992, 1.109, 9.449], [2.65, 5.409, 5.688], [6.499, 6.269, 8.657], [6.391, 1.843, 9.947], [4.184, 0.282, 6.11], [2.167, 3.931, 6.229], [0.789, 5.859, 9.255], [8.343, 9.506, 8.126], [10.048, 2.59, 7.562], [7.727, 6.707, 9.671], [3.205, 0.704, 12.452], [9.527, 10.202, 9.024], [6.943, 3.591, 11.938], [0.786, 3.398, 5.525], [1.961, 4.355, 11.685], [2.448, 10.182, 13.489], [10.111, 9.452, 10.333], [2.766, 4.985, 12.91], [10.459, 6.066, 10.588], [2.064, 4.099, 7.863], [3.022, 9.929, 9.549], [3.876, 6.343, 14.689], [1.741, 9.798, 5.89], [6.445, 3.332, 13.513], [8.673, 8.107, 7.332], [3.147, 9.31, 8.087], [0.358, 7.352, 11.473], [5.013, 6.526, 12.271], [6.385, 7.44, 12.281], [3.262, 2.797, 5.824], [2.335, 5.307, 8.934], [6.956, 7.641, 10.742], [6.183, 8.834, 13.054], [7.525, 2.403, 10.945], [8.603, 10.229, 14.543], [0.245, 10.005, 6.424], [3.943, 2.793, 24.584], [10.352, 2.856, 21.045], [1.276, 2.667, 17.299], [1.501, 2.792, 24.645], [0.961, 2.97, 19.366], [2.65, 4.541, 24.219], [9.15, 8.041, 22.63], [1.154, 9.638, 19.345], [0.062, 6.291, 23.12], [9.191, 9.796, 24.58], [4.726, 6.272, 20.705], [0.043, 1.076, 19.163], [4.832, 4.172, 18.712], [2.581, 9.864, 20.819], [7.812, 7.738, 18.497], [9.19, 2.796, 24.583], [6.749, 2.793, 24.637], [2.649, 1.041, 24.218], [6.43, 1.044, 22.819], [7.984, 10.0, 20.051], [7.896, 4.543, 24.211], [3.868, 4.357, 20.47], [1.501, 9.79, 24.643], [0.064, 2.793, 23.114], [9.153, 1.05, 22.627], [1.918, 0.876, 16.677], [3.913, 0.923, 20.496], [7.779, 3.948, 14.232], [5.128, 2.782, 20.975], [5.336, 1.069, 18.979], [2.65, 8.04, 24.22], [10.087, 4.522, 19.006], [0.858, 6.337, 19.02], [5.312, 6.294, 23.11], [6.426, 4.544, 22.82], [7.897, 8.042, 24.212], [7.489, 6.574, 13.084], [6.455, 2.846, 19.033], [3.902, 1.044, 22.632], [9.978, 5.711, 14.364], [6.75, 6.294, 24.636], [3.943, 9.796, 24.59], [8.778, 8.129, 20.381], [3.901, 8.047, 22.633], [3.915, 8.24, 20.513], [7.899, 1.044, 24.21], [1.178, 1.042, 22.829], [0.065, 9.791, 23.113], [10.227, 6.279, 20.9], [8.709, 4.767, 20.536], [2.255, 7.762, 19.416], [5.312, 2.793, 23.111], [5.074, 8.395, 18.889], [5.103, 9.824, 21.08], [1.104, 6.004, 17.103], [1.176, 4.544, 22.833], [1.503, 6.291, 24.651], [3.946, 6.294, 24.587], [10.339, 9.752, 21.006], [6.751, 9.794, 24.638], [3.375, 8.97, 13.957], [0.769, 9.825, 17.218], [9.148, 4.549, 22.628], [3.899, 4.547, 22.63], [9.191, 6.292, 24.592], [2.167, 4.822, 19.48], [1.178, 8.038, 22.831], [9.086, 1.037, 20.59], [5.312, 9.794, 23.114], [6.245, 6.666, 18.709], [7.878, 2.737, 20.464], [6.428, 8.044, 22.821], [3.392, 4.305, 16.542], [6.169, 1.84, 13.963], [10.254, 8.119, 18.97], [7.573, 2.169, 17.597], [8.415, 10.117, 17.153], [2.644, 2.546, 20.362], [2.816, 0.28, 18.557], [1.136, 9.583, 12.611], [4.682, 10.319, 17.49], [7.606, 6.465, 20.713], [1.068, 7.816, 15.343], [5.971, 9.686, 16.004], [3.522, 8.799, 16.625], [8.945, 4.273, 16.633], [4.83, 8.091, 15.424], [1.742, 0.451, 14.718], [7.353, 4.768, 18.836], [5.703, 6.703, 16.753], [7.183, 0.135, 13.476], [8.845, 5.186, 13.025]]}, "structure_after_r2SCAN": {"cell_angstrom": [10.5, 10.5, 30.0], "elements": "O O O O O Si Si O O O O O O O Si O O Si O O O Si Si Si Si O O Si O O O Si O Si O O O O O O O Si O O O Si O Si O O Si Si O O Si O Si O O Si Si O O O Si O Si O O Si O Si O O O O Hf Hf O Hf Hf O O O O O O O O Hf O O Hf Hf O Hf O Hf Hf O O O Hf O Hf Hf O Hf O Hf O O O O Hf O Hf Hf O Hf O Hf O Hf O O O O O O O O O O O O O O O Hf Hf Hf O O Ra O O O Ra O O O Zr O Ra O O Ra Zr O O O Zr Zr", "tags": "00010000110000011110000101110100111110010010011010111110110100111001111021121221221111122221212221111121122211212212122211121112221211222121211211111111111111111111", "positions_angstrom": [[8.595, 2.858, 5.349], [7.49, 2.323, 7.66], [4.572, 2.184, 7.944], [5.264, 4.512, 13.778], [8.938, 7.068, 8.601], [7.246, 3.088, 6.25], [4.482, 1.883, 6.355], [7.182, 4.684, 6.533], [7.913, 1.261, 11.996], [4.55, 0.085, 9.702], [0.291, 10.341, 8.014], [3.583, 8.041, 5.897], [9.866, 8.601, 6.308], [5.073, 6.066, 6.462], [10.054, 2.414, 5.952], [8.845, 5.921, 10.674], [0.446, 4.963, 11.69], [4.929, 1.666, 9.465], [4.001, 2.503, 10.497], [5.875, 2.416, 5.671], [7.478, 7.368, 6.499], [3.532, 6.531, 6.502], [8.811, 2.454, 8.582], [4.342, 5.769, 13.318], [6.568, 6.095, 7.036], [8.514, 3.342, 9.926], [2.114, 0.826, 9.93], [2.745, 1.732, 11.155], [2.935, 6.519, 8.022], [2.864, 4.936, 10.381], [10.207, 0.818, 5.614], [3.209, 9.513, 6.485], [1.765, 2.881, 11.707], [0.879, 8.957, 11.205], [3.801, 1.857, 16.254], [2.323, 8.856, 10.437], [8.994, 1.107, 9.432], [2.65, 5.409, 5.688], [6.499, 6.269, 8.657], [6.407, 1.919, 9.949], [4.184, 0.282, 6.11], [2.167, 3.931, 6.229], [0.79, 5.862, 9.243], [8.343, 9.506, 8.126], [10.048, 2.59, 7.562], [7.732, 6.728, 9.679], [3.186, 0.8, 12.373], [9.527, 10.202, 9.024], [6.957, 3.689, 11.94], [0.786, 3.398, 5.525], [2.033, 4.462, 11.721], [2.356, 10.417, 13.475], [10.111, 9.468, 10.32], [2.896, 5.072, 12.907], [10.495, 6.118, 10.598], [2.064, 4.099, 7.863], [3.03, 10.001, 9.534], [4.014, 6.674, 14.574], [1.741, 9.798, 5.89], [6.525, 3.515, 13.554], [8.673, 8.107, 7.332], [3.147, 9.31, 8.087], [0.408, 7.42, 11.445], [5.058, 6.632, 12.131], [6.399, 7.584, 12.229], [3.262, 2.797, 5.824], [2.335, 5.307, 8.934], [6.996, 7.742, 10.681], [6.131, 8.987, 12.958], [7.516, 2.454, 11.007], [8.603, 10.261, 14.604], [0.245, 10.005, 6.424], [3.927, 3.416, 24.56], [10.358, 3.459, 21.018], [1.194, 3.227, 17.225], [1.485, 3.415, 24.62], [0.938, 3.566, 19.318], [2.635, 5.165, 24.194], [9.135, 8.664, 22.606], [1.115, 10.24, 19.286], [0.046, 6.914, 23.096], [9.176, 10.42, 24.556], [4.714, 6.891, 20.658], [0.001, 1.685, 19.136], [4.833, 4.813, 18.721], [2.576, 10.518, 20.72], [7.735, 8.311, 18.522], [9.175, 3.419, 24.558], [6.734, 3.417, 24.613], [2.634, 1.665, 24.193], [6.414, 1.667, 22.795], [7.972, 10.6, 20.066], [7.881, 5.166, 24.187], [3.837, 4.959, 20.433], [1.485, 10.413, 24.619], [0.048, 3.416, 23.09], [9.137, 1.673, 22.602], [1.852, 1.441, 16.591], [3.924, 1.542, 20.443], [7.883, 4.12, 14.237], [5.113, 3.386, 20.942], [5.263, 1.686, 18.866], [2.634, 8.664, 24.196], [10.081, 5.116, 19.018], [0.807, 6.95, 19.001], [5.296, 6.917, 23.086], [6.41, 5.167, 22.796], [7.881, 8.666, 24.188], [7.522, 6.77, 13.046], [6.432, 3.456, 18.993], [3.887, 1.667, 22.608], [10.006, 6.034, 14.298], [6.734, 6.917, 24.611], [3.927, 10.419, 24.565], [8.744, 8.71, 20.377], [3.886, 8.671, 22.609], [3.889, 8.869, 20.472], [7.884, 1.667, 24.185], [1.163, 1.666, 22.804], [0.05, 10.414, 23.089], [10.184, 6.907, 20.877], [8.682, 5.354, 20.514], [2.207, 8.371, 19.419], [5.297, 3.416, 23.087], [5.036, 8.993, 18.87], [5.086, 10.456, 21.049], [0.926, 6.65, 17.092], [1.161, 5.167, 22.808], [1.487, 6.914, 24.626], [3.93, 6.917, 24.562], [10.347, 10.371, 20.983], [6.735, 10.418, 24.614], [3.225, 9.194, 13.98], [0.662, 10.465, 17.186], [9.132, 5.173, 22.603], [3.883, 5.171, 22.606], [9.176, 6.916, 24.567], [2.162, 5.44, 19.407], [1.162, 8.661, 22.807], [9.08, 1.639, 20.58], [5.296, 10.418, 23.09], [6.17, 7.221, 18.758], [7.866, 3.317, 20.415], [6.412, 8.668, 22.797], [3.266, 5.056, 16.633], [6.214, 2.043, 14.032], [10.2, 8.737, 18.938], [7.485, 2.771, 17.533], [8.342, 10.679, 17.28], [2.637, 3.156, 20.288], [2.771, 0.881, 18.415], [1.064, 9.758, 12.579], [4.636, 10.947, 17.322], [7.576, 7.051, 20.742], [0.526, 8.483, 15.314], [5.894, 10.162, 15.713], [3.483, 9.398, 16.628], [9.017, 4.819, 16.656], [4.692, 8.502, 15.433], [1.66, 0.797, 14.626], [7.351, 5.364, 18.834], [5.496, 7.2, 16.833], [7.076, 0.221, 13.68], [8.885, 5.369, 13.029]]}, "run_times": ["melt and quench of 2 cells with the learned potential PET-MAD, 64 runs (164 atoms): 1,951 to 5,797 s each on 4 vCPUs (AMD EPYC, Intel Xeon).", "r²SCAN relaxation, 128 runs (164 atoms): 260 to 1,866 s each on 16 vCPUs (AMD EPYC, Intel Xeon).", "HSE06 single point, 4 runs (164 atoms): 632 to 1,075 s each on 16 vCPUs (AMD EPYC, Intel Xeon)."]}